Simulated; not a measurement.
{"formula": "Ta4AlC3", "space_group": "P6_3/mmc", "property": "the elastic constants, and the bulk, shear and Young's moduli", "method": {"name": "small strains, starting from the crystal as relaxed in PBE+D3", "program": "our DFT code", "run_in": "PBE+D3", "as_run": ["Our DFT code strained the relaxed crystal, in PBE+D3."], "in_general": "The cell is strained slightly along each independent direction, its atoms are relaxed, and the elastic constants are read from the stresses, in the ground state's own method and magnetic order. The moduli are Hill's means for a dense polycrystal at 0 K. They say how a perfect crystal gives at first, and nothing of when it yields or breaks. Our DFT code, VASP or ABINIT gives the forces and stresses, and our own scripts fit the constants to them. Outside our DFT code they also relax the atoms, and they correct VASP's stress for its cutoff.", "caveats": ["Two forms have this group. This is β, with some Ta in trigonal prisms of C, and α is calculated apart."]}, "notes": ["Our DFT code strained the relaxed crystal, in PBE+D3."], "structure": {"cell": {"a": 3.078, "c": 24.473}, "sites": [["Ta", "4f", "1/3", "2/3", 0.0548], ["Ta", "4f", "1/3", "2/3", 0.6597], ["Al", "2c", "1/3", "2/3", 0.25], ["C", "2a", 0, 0, 0], ["C", "4e", 0, 0, 0.1104]], "relaxed_in": "PBE+D3", "starting_structure": "a calculated one from the Materials Project"}, "values": {"bulk_modulus_in_GPa": 252, "shear_modulus_in_GPa": 160, "Young's_modulus_in_GPa": 396}, "notes_on_the_results": {"notes": ["Elastic constants in GPa (atoms relaxed under strains of about 2%, x along a and y in the plane of a and b): C₁₁ = 479, C₁₂ = 136, C₁₃ = 149, C₃₃ = 442, C₄₄ = 154.", "A polycrystal, by Hill's mean: bulk modulus 252 GPa, shear modulus 160 GPa, Young's modulus 396 GPa, Poisson's ratio 0.24."]}, "run_times": {"this_calculation": ["Our DFT code, PBE+D3 relaxation in a fixed cell for the elastic constants, 4 runs (16 atoms, 1,452 k-points): from 15 s to 1.7 min (both of those: 5 steps) on 16 vCPUs, summing to 3.4 min."]}}